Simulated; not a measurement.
{"formula": "LaSbTe", "space_group": "P4/nmm", "property": "Seebeck coefficient against doping and temperature", "of": {"carriers": "electrons"}, "method": {"name": "Boltzmann equation at a constant relaxation time, on r²SCAN's bands with spin–orbit coupling and without rVV10", "program": "The DFT code and BoltzTraP2 26.3.1", "known_error": "In our tests on six undoped semimetals at 300 K, it had the wrong sign in four, and missed the measured coefficients by 9 to 177 μV/K. In later tests with the DFT code on ScAs and WSi₂, whose bands overlap by over 1 eV, it had the right signs, and missed their small coefficients by up to 7 μV/K. Our only test on a doped crystal whose bands overlap by over 0.1 eV in r²SCAN was Cu₃SbSe₄, which is really a semiconductor, and there it missed measured coefficients by up to 340 μV/K."}, "notes": ["BoltzTraP2 interpolated the bands from 642 k-points that symmetry leaves distinct, and misses further points near the edges by about 14 meV.", "Each mass is that of one parabolic band with as many electrons and the same conductivity or Seebeck coefficient. Those are of the electrons alone, and count the undoped crystal's own among them.", "While one sign of carrier conducts, the coefficient depends on how the relaxation time changes with energy, and not on its length. The second set of values has scattering in proportion to the density of states, which in doped crystals missed measurements by more, nearly always falling short, and sometimes had the wrong sign. Among undoped semimetals it had the measured sign in CoSi, NbP, NbAs, TaAs and ScAs, but on r²SCAN's bands not in Fe₂VAl.", "Doping only moves the Fermi level in the static crystal's bands, which is crude at 10²¹ per cm³. Phonon drag and polarons are left out, and whether the crystal can be so doped or so heated isn't calculated."], "caution": "Some of these results are doubtful; see the notes after them.", "structure": {"origin_choice": 2, "cell": {"a": 4.397, "c": 9.637}, "sites": [["La", "2c", 0.25, 0.25, 0.2773], ["Sb", "2a", 0.75, 0.25, 0], ["Te", "2c", 0.25, 0.25, 0.6274]], "relaxed_in": "r²SCAN+rVV10", "starting_structure": "a calculated one from the Materials Project"}, "values": {"seebeck_coefficient_microvolt_per_K": null}, "ground_state": {"method": "r²SCAN+rVV10", "program": "dft", "energy_above_hull_meV_per_atom": 0, "magnetic_order": "none"}, "notes_on_the_results": {"notes": ["The interpolation misses further points near the edges by about 14 meV, which is more than our check allows. So the figures are only a guide, and aren't counted as this crystal's values.", "The undoped crystal's own electrons and holes change the coefficient by 10 μV/K or more up to 10²⁰ per cm³ at 300 K, up to 10²⁰ at 600 K and up to 10²¹ at 900 K, and the second set's often at heavier doping and lower temperature too. Those values hang on the overlap, and on giving electrons and holes the same relaxation time. r²SCAN can close a real gap.", "The bands have an overlap of 0.33 eV, against an overlap of 0.41 eV without spin–orbit coupling. A narrow gap or an overlap can change much with the method, and these results with it. r²SCAN puts empty f bands too low and filled ones too high, so these results would be unreliable if the narrow f bands of La lay near a band edge, which this calculation doesn't tell.", "Within 0.3 eV of their bottom, the conduction bands have minima at a point near k = (0.45, 0, 0.06) (4 valleys), at a point near k = (0.37, 0.07, 0) (8 valleys, 0.06 eV higher), at a point near k = (0.33, 0.1, 0.02) (8 valleys, 0.10 eV higher), at a point near k = (0.23, 0.18, 0) (8 valleys, 0.25 eV higher) and further off at other points. Here k is in the reciprocal axes of the conventional cell. Valleys with a barrier of under 15 meV between them count as one.", "If the real crystal has a gap, even HSE06 may leave it too narrow or closed, since the structure was relaxed without one, which can move the bonds that set it.", "The undoped values hang on the overlap, and the coefficient above all on the assumption that electrons and holes have the same relaxation time.", "The values without an axis are for grains of all orientations side by side. It can conduct under 5% as well along c as it does at best, so the coefficient there is of little use, and a few carriers of the other sign can set it.", "The highest power factor is sought among the dopings of 10¹⁷ to 10²¹ per cm³ that give the coefficient the carriers' own sign, and leave the Fermi level within 0.5 eV of the overlap. At 300, 600 and 900 K its coefficient is under 100 μV/K in size, so the carriers' own conduction of heat would leave a poor thermoelectric."]}, "run_times": {"this_property": ["r²SCAN single point, 2 runs (6 atoms): 9 s (64 k-points) and 15 s (486 k-points) on 4 vCPUs (AMD EPYC).", "r²SCAN single point with band energies, 3 runs (6 atoms, 256 k-points): from 16 s (bands at 35 k-points) to 21 s (bands at 126 k-points) on 4 vCPUs (AMD EPYC), summing to 53 s.", "r²SCAN single point with band energies (6 atoms, 256 k-points, bands at 380 k-points): 11 s on 16 vCPUs (AMD EPYC).", "r²SCAN+SOC single point with band energies, 4 runs (6 atoms, 294 k-points): from 11 s (bands at 30 k-points) to 50 s (bands at 269 k-points) on 16 vCPUs (AMD EPYC), summing to 2.1 min.", "BoltzTraP2, band interpolation and Boltzmann transport (6 atoms, 6 bands, 642 irreducible k-points): 17 s on 4 vCPUs (Intel Xeon).", "BoltzTraP2, band interpolation and search for valleys (6 atoms, 6 bands, 642 irreducible k-points): 15 s on 4 vCPUs (Intel Xeon).", "Together these used 44 vCPU-minutes."]}}